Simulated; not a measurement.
{"formula": "PdSO4", "space_group": "C2/c", "property": "point defect", "of": {"defect": "O vacancy", "site": ["O", "8f", 0.1682, 0.0577, 0.7856]}, "method": {"name": "r²SCAN supercell at one k-point, searched from several starting structures in PBEsol, corrected for its size, and set against HSE06's band edges", "program": "VASP 6.6.1, with our DFT code for the band edges and the permittivity, and pydefect 0.10.1 for the correction", "known_error": "Seven anion vacancies' levels were 0.6 eV from measured ones on average; formation energies were 0.5 eV off for Schottky and Frenkel pairs, nearly all in halides, and a like calculation of neutral oxygen vacancies was 0.8 eV off."}, "notes": ["O₂ is taken as no richer than at 1000 K and 1 bar, and all else is at 0 K.", "In such a compound of Pd, HSE06's gap may be too wide as well as too narrow, and the levels' depths err with it. The edges' error also passes into the formation energies of charged states, and of those with a shallow or localised carrier.", "The remaining notes are on the crystal's structure and ground state.", "In our tests on compounds of Rh, Ir, Pd, Pt or Au with oxygen or a halogen, the gap in r²SCAN was typically 30 to 50% narrower than HSE06's, which may itself be too wide."], "caution": "Some of these results are doubtful; see the notes after them.", "values": {"host_band_gap_eV": 3.15, "stable_charges": [0], "further_charges_may_be_stable": true, "transition_levels": [], "formation_energy_with_fermi_level_at_valence_band_top_eV": {"0": 0.74}, "formation_energy_with_fermi_level_in_mid_gap_eV": 0.74, "growth_for_these_energies": {"favours_the_defect": "most", "chemical_potentials_from_elements_at_0_K_eV": {"O": -1.36}, "in_equilibrium_with": ["solid PdS from the Materials Project"]}, "opposite_growth": {"chemical_potentials_from_elements_at_0_K_eV": {"O": -1.1}, "in_equilibrium_with": ["O₂ gas at 1000 K and 1 bar"], "adds_to_formation_energy_eV": 0.26}}, "structure": {"cell": {"a": 7.471, "b": 6.02, "c": 7.691, "beta": 99.67}, "sites": [["Pd", "4c", 0.25, 0.25, 0], ["S", "4e", 0, 0.0779, 0.25], ["O", "8f", 0.0135, 0.2173, 0.0932], ["O", "8f", 0.1682, 0.0577, 0.7856]], "relaxed_in": "r²SCAN", "starting_structure": "a calculated one from the Materials Project"}, "ground_state": {"method": "r²SCAN", "program": "our DFT code", "energy_above_hull_meV_per_atom": 9, "magnetic_order": "none"}, "notes_on_the_results": {"notes": ["Charges from +2 to −2 were calculated, in a supercell of 48 atoms whose images lie 9.6 Å apart. There, at one mean-value k-point, away from Γ, VASP relaxed eight defect structures with PBEsol, and then, with r²SCAN, the best at each charge that the defect held. A relaxation stops, often at its first step in the second functional, once it is predicted to gain under 4 meV more in the first or 8 meV in the second, and that gain is counted. One that runs out of steps may have up to 50 meV left. The size correction (after Kumagai and Oba) uses a static permittivity of 5.1 to 6.4 by axis. Of two sites it is on the one that is lowest at a charge of +2, by 0.65 eV in PBEsol. Its other charges were started only there, and on another site its levels may differ.", "Aligned by the mean electrostatic potential, HSE06's valence-band top lies 1.03 eV below r²SCAN's, and its conduction-band bottom 0.70 eV above r²SCAN's, whose gap is 1.43 eV with the supercell's settings. Unless it is said below, a deep level stays put while those edges move, so its depth changes by that edge's shift.", "The defect is neutral at every Fermi level, with no level in the gap.", "At a charge of 0, its nearest S (at first 1.48 Å away) moves about 0.3 Å inwards.", "At a charge of +2, the S that has lost its O may regain a fourth bond by sharing an anion from nearby. Two thirds of such vacancies relaxed to that form in our runs, but no starting structure had it, and this one may have missed it. Of eight that missed it and were repeated in a larger supercell, two reached it there, in zircon-type YVO₄ and ScVO₄, and their energies fell by 1.7 and 1.0 eV. So here the energy at +2 may be too high, and a level too low or missing.", "The remaining notes are on the crystal's structure and ground state.", "The crystal lies 9 meV per atom above another structure of this formula, one from OQMD in space group P4_2/m."]}, "run_times": {"this_property": ["Our DFT code, r²SCAN single point (12 atoms, 63 k-points): 6 s on 4 vCPUs (Intel Xeon Platinum 8488C).", "Our DFT code, HSE06 single point (12 atoms, 108 k-points): 41 s on 16 vCPUs (Intel Xeon).", "Our DFT code, r²SCAN single point with band energies (12 atoms, 108 k-points, bands at 4 k-points): 6 s on 4 vCPUs (AMD EPYC 9R45).", "Our DFT code, r²SCAN DFPT Γ-point phonons, permittivity and Born charges with their ground state (12 atoms, 147 k-points, further k-points of its own for the field's response): 6.8 min on 4 vCPUs (AMD EPYC 7R43).", "pydefect, finite-size charge corrections, 7 runs: 2 to 3 s each on 4 vCPUs, summing to 18 s.", "Its runs, timed or not, include those on the perfect crystal, and any on an element, but not those behind its hull of competing phases."]}}